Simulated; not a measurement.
{"formula": "YAg3Sc2S6", "space_group": "C2/m", "property": "infrared spectrum", "method": {"name": "r²SCAN, from the harmonic vibrations at Γ and the Born charges", "program": "dft", "known_error": "In our tests of r²SCAN on 200 measured infrared and Raman lines of 41 crystals, half of the frequencies were within 1.6% and nine in ten within 7%, soft ones worst, but no intensity was compared with a measurement."}, "notes": ["By symmetry, the optical modes are 10Ag + 5Bg, seen in Raman spectra alone; and 6Au + 12Bu, seen in infrared spectra alone.", "Only a few kinds of bond are examined in naming a mode's motion, so it may also stretch others.", "The lines are at their harmonic, transverse frequencies, and a negative one is imaginary. Stability away from Γ wasn't calculated. Intensities are areas, averaged over directions and for a mole of the formula as it's written. A relative one has the largest as 100, and is null where symmetry forbids the line. Brackets give the direction of the field that is absorbed. Only the main shares of the kinetic energy are given.", "The remaining notes are on the crystal's structure and ground state.", "r²SCAN puts Cu's and Ag's filled d levels too high, so such a compound's gap is typically 0.6 to 1.1 eV too narrow, and can close."], "caution": "Some of these results are doubtful; see the notes after them.", "structure": {"cell": {"a": 15.449, "b": 3.847, "c": 9.164, "beta": 107.83}, "sites": [["Ag", "2a", 0, 0, 0], ["Ag", "4i", 0.3257, 0, 0.5852], ["Y", "2c", 0, 0, 0.5], ["Sc", "4i", 0.3317, 0, 0.1579], ["S", "4i", 0.1603, 0, 0.0236], ["S", "4i", 0.1827, 0, 0.652], ["S", "4i", 0.4934, 0, 0.7072]], "relaxed_in": "r²SCAN", "starting_structure": "a calculated one from the Alexandria database"}, "values": {"infrared_active_lines": 18, "strongest_line_cm-1": null, "as_calculated_for_the_unstable_structure": {"strongest_line_cm-1": 217, "its_intensity_km_per_mol": 1345, "total_intensity_km_per_mol": 6153, "highest_polar_longitudinal_frequency_cm-1": 382, "lines": [{"frequency_cm-1": -28, "symmetry": "Bu (⊥ b)", "relative_intensity": 5, "raman_active": false, "kinetic_energy": "Ag 75%"}, {"frequency_cm-1": -25, "symmetry": "Au (∥ b)", "relative_intensity": 3, "raman_active": false, "kinetic_energy": "Ag 60%, S 22%"}, {"frequency_cm-1": -14, "symmetry": "Au (∥ b)", "relative_intensity": 0, "raman_active": false, "kinetic_energy": "Ag 93%"}, {"frequency_cm-1": 36, "symmetry": "Bg", "relative_intensity": null, "raman_active": true, "kinetic_energy": "Ag 100%"}, {"frequency_cm-1": 37, "symmetry": "Bu (⊥ b)", "relative_intensity": 2, "raman_active": false, "kinetic_energy": "Ag 73%, Y 15%"}, {"frequency_cm-1": 41, "symmetry": "Ag", "relative_intensity": null, "raman_active": true, "kinetic_energy": "Ag 99%"}, {"frequency_cm-1": 70, "symmetry": "Bu (⊥ b)", "relative_intensity": 0, "raman_active": false, "kinetic_energy": "Y 33%, Ag 29%, S 26%"}, {"frequency_cm-1": 70, "symmetry": "Ag", "relative_intensity": null, "raman_active": true, "kinetic_energy": "Ag 60%, S 22%, Sc 18%"}, {"frequency_cm-1": 91, "symmetry": "Au (∥ b)", "relative_intensity": 0, "raman_active": false, "kinetic_energy": "Y 42%, S 35%, Sc 22%"}, {"frequency_cm-1": 109, "symmetry": "Bu (⊥ b)", "relative_intensity": 0, "raman_active": false, "kinetic_energy": "Ag 58%, S 23%"}, {"frequency_cm-1": 110, "symmetry": "Bg", "relative_intensity": null, "raman_active": true, "kinetic_energy": "Sc 56%, S 44%"}, {"frequency_cm-1": 141, "symmetry": "Ag", "relative_intensity": null, "raman_active": true, "kinetic_energy": "Sc 43%, S 30%, Ag 28%"}, {"frequency_cm-1": 163, "symmetry": "Bu (⊥ b)", "relative_intensity": 9, "raman_active": false, "kinetic_energy": "Y 48%, S 27%, Ag 17%"}, {"frequency_cm-1": 176, "symmetry": "Au (∥ b)", "relative_intensity": 56, "raman_active": false, "kinetic_energy": "S 82%, Sc 16%", "motion": "stretches Sc–S"}, {"frequency_cm-1": 178, "symmetry": "Bu (⊥ b)", "relative_intensity": 42, "raman_active": false, "kinetic_energy": "Sc 57%, Ag 25%"}, {"frequency_cm-1": 187, "symmetry": "Bg", "relative_intensity": null, "raman_active": true, "kinetic_energy": "S 92%", "motion": "stretches Sc–S and Ag–S"}, {"frequency_cm-1": 191, "symmetry": "Ag", "relative_intensity": null, "raman_active": true, "kinetic_energy": "Sc 56%, S 42%"}, {"frequency_cm-1": 204, "symmetry": "Au (∥ b)", "relative_intensity": 42, "raman_active": false, "kinetic_energy": "S 68%, Y 31%"}, {"frequency_cm-1": 205, "symmetry": "Bg", "relative_intensity": null, "raman_active": true, "kinetic_energy": "S 99%"}, {"frequency_cm-1": 217, "symmetry": "Bu (⊥ b)", "relative_intensity": 100, "raman_active": false, "kinetic_energy": "S 56%, Sc 31%", "motion": "stretches Sc–S and Ag–S"}, {"frequency_cm-1": 220, "symmetry": "Ag", "relative_intensity": null, "raman_active": true, "kinetic_energy": "S 91%"}, {"frequency_cm-1": 232, "symmetry": "Bg", "relative_intensity": null, "raman_active": true, "kinetic_energy": "S 65%, Sc 35%", "motion": "stretches Sc–S"}, {"frequency_cm-1": 234, "symmetry": "Au (∥ b)", "relative_intensity": 70, "raman_active": false, "kinetic_energy": "S 62%, Sc 38%", "motion": "stretches Sc–S"}, {"frequency_cm-1": 243, "symmetry": "Bu (⊥ b)", "relative_intensity": 24, "raman_active": false, "kinetic_energy": "S 62%, Y 30%"}, {"frequency_cm-1": 245, "symmetry": "Ag", "relative_intensity": null, "raman_active": true, "kinetic_energy": "S 94%"}, {"frequency_cm-1": 280, "symmetry": "Ag", "relative_intensity": null, "raman_active": true, "kinetic_energy": "S 65%, Sc 32%", "motion": "stretches Sc–S"}, {"frequency_cm-1": 289, "symmetry": "Bu (⊥ b)", "relative_intensity": 23, "raman_active": false, "kinetic_energy": "S 84%", "motion": "stretches Ag–S"}, {"frequency_cm-1": 295, "symmetry": "Bu (⊥ b)", "relative_intensity": 12, "raman_active": false, "kinetic_energy": "S 84%", "motion": "stretches Sc–S and Ag–S"}, {"frequency_cm-1": 309, "symmetry": "Ag", "relative_intensity": null, "raman_active": true, "kinetic_energy": "S 85%", "motion": "stretches Ag–S"}, {"frequency_cm-1": 311, "symmetry": "Bu (⊥ b)", "relative_intensity": 29, "raman_active": false, "kinetic_energy": "S 68%, Sc 26%", "motion": "stretches Sc–S"}, {"frequency_cm-1": 332, "symmetry": "Ag", "relative_intensity": null, "raman_active": true, "kinetic_energy": "S 90%", "motion": "stretches Ag–S and Sc–S"}, {"frequency_cm-1": 343, "symmetry": "Ag", "relative_intensity": null, "raman_active": true, "kinetic_energy": "S 79%, Sc 21%", "motion": "stretches Sc–S"}, {"frequency_cm-1": 346, "symmetry": "Bu (⊥ b)", "relative_intensity": 39, "raman_active": false, "kinetic_energy": "S 74%, Sc 17%", "motion": "stretches Ag–S and Sc–S"}]}}, "ground_state": {"method": "r²SCAN", "program": "dft", "energy_above_hull_meV_per_atom": 31, "magnetic_order": "none"}, "notes_on_the_results": {"notes": ["No line or strength counts as a value, since the structure is unstable.", "The Born charges, as means over directions and each element's atoms, are 1.03 for Ag, 3.60 for Y, 4.01 for Sc and −2.45 for S. A line's dipole needn't follow from the mean Born charges, since their principal values run from 0.82 to 1.47 for Ag, from 2.72 to 4.06 for Y, from 2.73 to 4.82 for Sc and from −3.15 to −1.67 for S.", "An imaginary frequency means that in r²SCAN the crystal would distort along that vibration. Moving the atoms along the vibration at 28i cm⁻¹ would lower the space group to Cm."]}, "run_times": {"this_property": ["r²SCAN DFPT Γ-point phonons, permittivity and Born charges with their ground state (12 atoms, 60 k-points, further k-points of its own for the field's response): 63 s on 16 vCPUs (Intel Xeon).", "r²SCAN DFPT Γ-point phonons with their ground state (12 atoms, 225 k-points): 2.1 min on 16 vCPUs (Intel Xeon).", "Together these used 51 vCPU-minutes."]}}